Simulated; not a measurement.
{"formula": "Hf5CoZn4", "space_group": "P4/mmm", "property": "relaxed structure and formation energy", "method": {"name": "r²SCAN", "program": "dft", "known_error": "On magnetic metals in our tests, it missed measured formation enthalpies by 0.08 eV per atom and volumes by 2% on average. Its competing phases and elements may have used any of our builds. Put on one zero, their energies agreed within 0.13 meV per atom in nine of ten, but about one magnetic run in fifty ended in another state."}, "notes": ["A learned potential took the relaxation's first steps, and DFT finished it. No distortion of lower symmetry was looked for, except any that an order of spins or orbitals brings, so the crystal may be unstable against one.", "The values with spin–orbit coupling rest on a further run, with no atom moved and the spins started along c. All the others leave it out.", "The hull is built from a list of measured and predicted phases of these elements, in the same method. Most of those were relaxed by a learned potential and then loosely by DFT, which in a few left the potential's cell as it was.", "In our tests the cohesive energies of 22 transition metals missed by 0.4 eV per atom on average, and a compound carries its elements' errors in proportion.", "The states at the Fermi level are averaged over about 0.1 eV.", "A label such as Hf1 counts that element's sites, in the structure's order.", "The formation energy is relative to hcp Hf, ferromagnetic fcc Co (lower in r²SCAN than its usual form) and hcp Zn.", "Our list of phases has no other structure of this formula, so none was compared.", "r²SCAN puts the magnetic metals Cr, Fe and Co too low in energy beside many of their compounds, so one that has been made can seem unstable, most of all where that element is among its competing phases. In our tests, the formation energies of CoSb, Co₂P, Zr₂Co, HfCo₂, FeGe, FeSi and Cr₃Si lay about 0.1 to 0.2 eV per atom above measured ones, but those of Pt's alloys with Cr or Fe (CrPt₃, FePt, FePt₃ and Fe₃Pt) lay about as far below.", "r²SCAN can give a metal moments that are too large, or that the real one lacks, and can choose the wrong order."], "caution": "Some of these results are doubtful; see the notes after them.", "values": {"formation_energy_eV_per_atom": -0.258, "energy_above_hull_meV_per_atom": 21, "cohesive_energy_eV_per_atom": 4.5, "band_gap_eV": 0.0, "states_at_fermi_level_per_eV_per_atom": 0.62, "unenhanced_sommerfeld_coefficient_mJ_per_K2_per_mol_of_atoms": 1.45, "density_g_per_cm3": 11.63, "volume_Å3_per_atom": 17.32, "magnetic_order": "ferromagnetic", "kind_of_order_is_decided_in_this_method": false, "net_moment_μB_per_formula_unit": 1.35, "formation_energy_with_spin_orbit_eV_per_atom": -0.26, "band_gap_with_spin_orbit_eV": 0.0, "states_at_fermi_level_with_spin_orbit_per_eV_per_atom": 0.61, "dimensions_of_bonding": 3, "is_polar": false, "nearest_neighbours_Å": {"Hf–Co": 2.77, "Hf–Zn": 2.83}, "neighbours": {"Hf1": "8 Zn at 2.83 Å and 6 Hf (4 at 3.25 and 2 at 3.32 Å)", "Hf2": "8 Zn at 2.84 Å and 6 Hf (4 at 3.25, 1 at 3.32 and 1 at 3.33 Å)", "Hf3": "4 Co at 2.77 Å, 4 Zn at 2.84 Å and 6 Hf (1 at 3.09, 4 at 3.25 and 1 at 3.33 Å)", "Co": "8 Hf at 2.77 Å, 2 Zn at 3.21 Å and 4 Co at 3.25 Å", "Zn1": "8 Hf (4 at 2.83 and 4 at 2.84 Å) and 6 Zn (4 at 3.25, 1 at 3.32 and 1 at 3.33 Å)", "Zn2": "8 Hf at 2.84 Å, 1 Co at 3.21 Å and 5 Zn (4 at 3.25 and 1 at 3.33 Å)"}, "lowest_mixture_of_other_formulas": [{"formula": "Hf6Zn7", "space_group": "R-3m", "share_of_atoms": 0.65, "formation_energy_eV_per_atom": -0.256, "structure_is_from": "OQMD"}, {"formula": "HfCo", "space_group": "Pm-3m", "share_of_atoms": 0.2, "formation_energy_eV_per_atom": -0.412, "structure_is_from": "the Materials Project"}, {"formula": "Hf2Zn", "space_group": "I4/mmm", "share_of_atoms": 0.15, "formation_energy_eV_per_atom": -0.202, "structure_is_from": "the Materials Project"}], "energy_above_that_mixture_meV_per_atom": 21}, "structure": {"cell": {"a": 3.25, "c": 16.396}, "sites": [["Hf", "1a", 0, 0, 0], ["Hf", "2g", 0, 0, 0.2026], ["Hf", "2g", 0, 0, 0.4058], ["Co", "1d", 0.5, 0.5, 0.5], ["Zn", "2h", 0.5, 0.5, 0.1012], ["Zn", "2h", 0.5, 0.5, 0.3043]], "relaxed_in": "r²SCAN", "before_relaxation": {"source": "a guess, made by putting other elements into a known structure and scaling its cell", "space_group": "P4/mmm", "cell": {"a": 3.255, "c": 16.475}, "sites": [["Hf", "1a", 0, 0, 0], ["Hf", "2g", 0, 0, 0.2037], ["Hf", "2g", 0, 0, 0.4093], ["Co", "1d", 0.5, 0.5, 0.5], ["Zn", "2h", 0.5, 0.5, 0.1014], ["Zn", "2h", 0.5, 0.5, 0.3048]]}}, "notes_on_the_results": {"notes": ["The magnetic order is undecided, since the lowest states are too close to rank with confidence."]}, "run_times": {"relaxation_and_ground_state": ["The learned potential PET-OMat, first guess at the structure, which DFT may not use (10 atoms): 10 s on 4 vCPUs (AMD EPYC).", "r²SCAN single point, 5 runs (10 atoms): from 10 s (288 k-points, light settings) to 39 s (484 k-points, spin-polarised) on 4 vCPUs, summing to 2.0 min.", "r²SCAN single point, 10 runs (spin-polarised): from 16 s (20 atoms, 144 k-points, light settings) to 87 s (40 atoms, 128 k-points) on 16 vCPUs (AMD EPYC), summing to 5.9 min.", "r²SCAN relaxation, 2 runs (spin-polarised): 18 s (10 atoms, 256 k-points, 4 steps) and 59 s (40 atoms, 56 k-points, 5 steps) on 16 vCPUs (AMD EPYC).", "r²SCAN single point with band energies (10 atoms, 512 k-points, bands at 141 k-points, spin-polarised): 30 s on 16 vCPUs (AMD EPYC).", "r²SCAN single point with density of states (10 atoms, 98 k-points, 784-point k-mesh for the density of states, spin-polarised): 14 s on 16 vCPUs (AMD EPYC).", "r²SCAN+SOC single point with density of states (10 atoms, 98 k-points, 784-point k-mesh for the density of states): 42 s on 16 vCPUs (AMD EPYC).", "Together these used 2.4 vCPU-hours."]}}